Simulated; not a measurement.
{"formula": "BaNiRu2O8", "space_group": "C2/m", "property": "effective masses", "method": {"name": "r²SCAN+U without spin–orbit coupling or phonons, as the bare bands' conductivity masses, averaged over each edge's carriers at 300 K", "program": "The DFT code and BoltzTraP2 26.3.1"}, "notes": ["A carrier's mass is the harmonic mean over directions.", "The distance to the next band is the least at one k-point, among the states within 0.1 eV of the edge.", "The moments are held in their order, which a real crystal may have lost at 300 K. Another order, even of nearly the same energy, can halve or double a heavy mass.", "Values are capped at 50 mₑ. A heavier mass is only rough, and the interpolation's noise can make it far too light.", "These masses can depend strongly on the U, and with the same U two codes differed by a quarter in one of our tests. Real carriers in such a crystal may hop as small polarons, which are left out.", "The remaining notes are on the crystal's structure and ground state.", "r²SCAN+U can choose the wrong magnetic order, or give one to a crystal that really has none."], "caution": "Some of these results are doubtful; see the notes after them.", "values": {"electron_mass_mₑ": 4.0, "electron_masses_by_direction_mₑ": {"along b": 2.1, "along a": 3.6, "normal to the ab plane": "over 50"}, "electron_density_of_states_mass_mₑ": 3.7, "effective_density_of_conduction_states_at_300_K_per_cm3": 1.8e+20, "distance_to_the_next_conduction_band_of_its_spin_eV": 0.06, "hole_mass_mₑ": 6.8, "hole_masses_by_direction_mₑ": {"along b": 2.7, "along a": 14, "normal to the ab plane": "over 50"}, "hole_density_of_states_mass_mₑ": 6.1, "effective_density_of_valence_states_at_300_K_per_cm3": 3.8e+20, "distance_to_the_next_valence_band_of_its_spin_eV": 0.11}, "structure": {"cell": {"a": 8.417, "b": 5.719, "c": 7.724, "beta": 95.92}, "sites": [["Ba", "2a", 0, 0, 0], ["Ni", "2c", 0, 0, 0.5], ["Ru", "4i", 0.3833, 0, 0.7008], ["O", "4i", 0.2362, 0, 0.5238], ["O", "4i", 0.3117, 0, 0.9087], ["O", "8j", -0.0007, 0.2408, 0.3038]], "relaxed_in": "r²SCAN+U (U = 2.4 eV on Ni)", "starting_structure": "a calculated one from the Alexandria database"}, "ground_state": {"method": "r²SCAN+U", "program": "dft", "energy_above_hull_meV_per_atom": 88, "magnetic_order": "antiferromagnetic"}, "notes_on_the_results": {"notes": ["Electrons: 2.13 mₑ along b, 3.57 along a and 250 normal to the ab plane, with a harmonic mean of 3.98. Their density-of-states mass, with all bands and valleys, is 3.72 mₑ. At the edge's own wavevector, the next band of its spin lies 0.31 eV higher. Among the states within 0.1 eV of the edge, that vertical distance falls to about 0.06 eV.", "Holes: 2.69 mₑ along b, 14.3 along a and 2600 normal to the ab plane, with a harmonic mean of 6.78. Their density-of-states mass, with all bands and valleys, is 6.11 mₑ. At the edge's own wavevector, the next band of its spin lies 0.35 eV lower. Among the states within 0.1 eV of the edge, that vertical distance falls to about 0.11 eV.", "The gap of these bands, 0.88 eV, is well under HSE06's, 2.14, but HSE06 can overstate the gaps of such compounds, so either may be the nearer.", "The magnetic cell is twice as large as the crystal's primitive cell. That folds the bands, so the next band can be the same one, brought from another wavevector.", "The remaining notes are on the crystal's structure and ground state.", "The crystal has moments on Ru, which has no U, and in our tests on such compounds the gap in r²SCAN+U was typically a third of HSE06's.", "The ground state leaves out spin–orbit coupling, which is strong on Ru, and can change or remove the moments, and with them the order and any gap."], "on_the_method": {"known_error": "We have no test on magnets or on bands as narrow as its electrons' and holes', whose masses depend strongly on the functional and the U, and whose real carriers often hop as small polarons."}}, "run_times": {"this_property": ["r²SCAN+U single point with band energies, 4 runs (24 atoms, 98 k-points, spin-polarised): from 35 s (bands at 57 k-points) to 1.9 min (bands at 320 k-points) on 16 vCPUs (AMD EPYC), summing to 5.2 min.", "BoltzTraP2, band interpolation and Boltzmann transport (24 atoms, 16 bands, 158 irreducible k-points): 6 s on 4 vCPUs (Intel Xeon).", "Together these used 83 vCPU-minutes."]}}